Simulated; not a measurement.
{"formula": "La2CuSi", "space_group": "P2_1/m", "property": "relaxed structure and formation energy", "method": {"name": "r²SCAN", "program": "dft", "known_error": "On alloys and other crystals with few anions or none in our tests, it missed measured formation enthalpies by 0.05 eV per atom and volumes by 1.5% on average. Its competing phases and elements may have used any of our builds. Put on one zero, their energies agreed within 0.13 meV per atom in nine of ten, but about one magnetic run in fifty ended in another state."}, "notes": ["A learned potential took the relaxation's first steps, and DFT finished it. No distortion of lower symmetry was looked for, except any that an order of spins or orbitals brings, so the crystal may be unstable against one.", "The hull is built from a list of measured and predicted phases of these elements, in the same method. Most of those were relaxed by a learned potential and then loosely by DFT, which in a few left the potential's cell as it was.", "In our tests the cohesive energies of 22 transition metals missed by 0.4 eV per atom on average, and a compound carries its elements' errors in proportion.", "The states at the Fermi level are averaged over about 0.1 eV.", "A label such as La1 counts that element's sites, in the structure's order.", "The formation energy is relative to double hcp La, fcc Cu and diamond Si."], "caution": "Some of these results are doubtful; see the notes after them.", "values": {"formation_energy_eV_per_atom": -0.496, "energy_above_hull_meV_per_atom": 42, "cohesive_energy_eV_per_atom": 4.6, "band_gap_eV": 0.0, "states_at_fermi_level_per_eV_per_atom": 0.81, "unenhanced_sommerfeld_coefficient_mJ_per_K2_per_mol_of_atoms": 1.9, "density_g_per_cm3": 5.94, "volume_Å3_per_atom": 25.83, "magnetic_order": "ferromagnetic", "kind_of_order_is_decided_in_this_method": false, "net_moment_μB_per_formula_unit": 0.27, "dimensions_of_bonding": 3, "is_polar": false, "nearest_neighbours_Å": {"Cu–Si": 2.46, "La–Cu": 3.06}, "neighbours": {"La1": "3 Cu (1 at 3.06 and 2 at 3.16 Å), 4 Si (2 at 3.18, 1 at 3.21 and 1 at 3.22 Å) and 7 La at 3.86 to 4.07 Å", "La2": "4 Cu (1 at 3.06, 2 at 3.13 and 1 at 3.76 Å), 3 Si (1 at 3.17 and 2 at 3.22 Å) and 7 La at 3.82 to 3.98 Å", "Cu": "2 Si at 2.46 Å (117° apart) and 7 La (6 at 3.06 to 3.16 and 1 at 3.76 Å)", "Si": "2 Cu at 2.46 Å (117° apart) and 7 La at 3.17 to 3.22 Å"}, "lowest_mixture_of_other_formulas": [{"formula": "La11Cu4Si6", "space_group": "C2/m", "share_of_atoms": 0.875, "formation_energy_eV_per_atom": -0.586, "structure_is_by_analogy": true}, {"formula": "LaCu2", "space_group": "P6/mmm", "share_of_atoms": 0.125, "formation_energy_eV_per_atom": -0.195, "structure_is_from": "the Materials Project"}], "energy_above_that_mixture_meV_per_atom": 42}, "structure": {"cell": {"a": 6.163, "b": 4.201, "c": 8.541, "beta": 110.83}, "sites": [["La", "2e", 0.1979, 0.25, 0.4081], ["La", "2e", 0.7235, 0.25, 0.9472], ["Cu", "2e", 0.1964, 0.25, 0.7659], ["Si", "2e", 0.6399, 0.25, 0.2929]], "relaxed_in": "r²SCAN", "before_relaxation": {"source": "a calculated one from the Alexandria database", "space_group": "P2_1/m", "cell": {"a": 6.125, "b": 4.214, "c": 8.481, "beta": 110.8}, "sites": [["La", "2e", 0.2021, 0.25, 0.41], ["La", "2e", 0.7208, 0.25, 0.9435], ["Cu", "2e", 0.1882, 0.25, 0.7691], ["Si", "2e", 0.6395, 0.25, 0.2914]]}}, "notes_on_the_results": {"notes": ["Another structure of this formula, one from Alexandria in space group Amm2, lies 4 meV per atom below the crystal, which counts as a tie, and has nearly the same volume.", "The magnetic order is undecided, since a rougher run with opposed spins, which are slight within the atomic spheres, ended near or below parallel spins and wasn't followed up. DFT often gives a metal weak moments that the real one lacks, so this one's may not be real."]}, "run_times": {"relaxation_and_ground_state": ["The learned potential PET-MAD, first guess at the structure, which DFT may not use (8 atoms): 10 s on 4 vCPUs (AMD EPYC).", "r²SCAN single point, 7 runs (8 atoms): from 17 s (144 k-points, light settings) to 92 s (144 k-points, spin-polarised, light settings) on 4 vCPUs, summing to 5.5 min.", "r²SCAN single point, 6 runs: from 11 s (8 atoms, 420 k-points) to 83 s (8 atoms, 420 k-points, spin-polarised) on 16 vCPUs, summing to 3.4 min.", "r²SCAN relaxation, 2 runs (8 atoms, 200 k-points): 11 s (5 steps) and 26 s (spin-polarised, 7 steps) on 16 vCPUs (AMD EPYC).", "r²SCAN single point with band energies (8 atoms, 420 k-points, bands at 306 k-points, spin-polarised): 47 s on 16 vCPUs (AMD EPYC).", "Together these used 99 vCPU-minutes."]}}